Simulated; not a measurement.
{"formula": "BaGaSbO5", "space_group": "C2/c", "property": "refractive index and optical absorption", "method": {"name": "r²SCAN by independent particles, moved to HSE06's gap, without excitons, local fields, phonons or spin–orbit coupling", "program": "dft", "known_error": "In our tests on 54 crystals with direct gaps over 1.2 eV, it missed the refractive index measured below the gap by 3% on average, while Abbe numbers were about a quarter too high, and absorption near the edge was often only half the measured."}, "notes": ["If p, d or f levels of Sb form a band edge, spin–orbit coupling mixes them, which can brighten a weak or forbidden transition, though not one that parity forbids, and can shrink the spread between polarisations.", "The onsets share the error of HSE06's gap. In our tests on 31 oxides and halides of Zn, Cd, Ga, In, Ge, Sn or Sb, HSE06's gap was nearly always narrower than the measured one, by 0.55 eV on average.", "The remaining notes are on the crystal's structure and ground state.", "The gap in r²SCAN is typically 20 to 30% too narrow, by our tests."], "values": {"refractive_index_at_long_wavelengths": 1.86, "electronic_permittivity": 3.46, "refractive_index_at_589_nm": 1.89, "refractive_index_at_589_nm_by_polarisation": {"at 24° from c": 1.86, "at 48° from a": 1.9, "along b": 1.91}, "birefringence_at_long_wavelengths": 0.046, "birefringence_at_589_nm": 0.048, "abbe_number": 36, "onset_of_direct_absorption_at_1_per_μm_eV": 4.09, "onset_above_band_gap_eV": 0.36, "onset_of_direct_absorption_at_10_per_μm_eV": 4.98, "direct_absorption_at_589_nm_per_μm": 0, "efficiency_of_an_ideal_solar_cell_0.5_μm_thick_by_direct_absorption_percent": 0.0}, "structure": {"cell": {"a": 7.058, "b": 9.5, "c": 7.449, "beta": 113.94}, "sites": [["Ba", "4e", 0, 0.3373, 0.25], ["Ga", "4e", 0, 0.6938, 0.25], ["Sb", "4a", 0, 0, 0], ["O", "4e", 0, 0.0626, 0.25], ["O", "8f", 0.0929, 0.1941, 0.5986], ["O", "8f", 0.2048, 0.4294, 0.9131]], "relaxed_in": "r²SCAN", "starting_structure": "a calculated one from the Alexandria database"}, "ground_state": {"method": "r²SCAN", "program": "dft", "energy_above_hull_meV_per_atom": 37, "magnetic_order": "none"}, "notes_on_the_results": {"notes": ["Every transition is moved up by 1.05 eV, which makes the least direct gap 3.76 eV, as in HSE06. The band gap in HSE06 is 3.72 eV, and without phonons nothing is absorbed between the two.", "The transition across r²SCAN's least direct gap, at Γ, is forbidden or nearly so: its Kane energy 2|p|²/m is under 0.01 eV. The first transition at that point whose mean Kane energy is 1 eV or more lies 0.27 eV higher.", "Direct absorption that is under 1 per μm, but can still matter in a thick piece, begins at the least direct gap of 3.76 eV.", "Some polarisation reaches 1 per μm at 4.03 eV, and at 4.35 eV all of them do, a spread of 0.32 eV. The first polarisation lies at 56° from c and the last at 31° from c, 87° apart.", "Up to 11 eV, the mean ε₂, smoothed, has a peak of 4.4 at 9.8 eV."]}, "run_times": {"this_property": ["HSE06 single point with band energies (16 atoms, 45 k-points, bands at 6 k-points): 36 s on 16 vCPUs (AMD EPYC).", "r²SCAN single point with independent-particle optics, 2 runs (16 atoms, 84 k-points): 28 s (1 k-point for the optics, 36 empty bands) and 7.6 min (59 empty bands) on 4 vCPUs (AMD EPYC).", "Together these used 42 vCPU-minutes."]}}